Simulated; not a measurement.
{"property": "energy of a planar fault", "host": "AlN", "host_structure": "wurtzite", "fault": "I1 stacking fault on (0 0 0 1)", "condition": "2×10²⁰ free holes per cm³", "series": ["The I1 stacking fault on (0 0 0 1) in wurtzite AlN, by free carriers"], "definition": "The energy is the excess over the perfect crystal, for each unit of the fault's area. The carriers have a uniform background of opposite charge in place of dopants, in the neutral crystal's lattice. The smearing weakens their binding, and a deep level can draw only on the carriers of this short cell.", "method": "r²SCAN, with plane waves and PAW, in a periodic cell of 38 atoms with no vacuum, and one fault in its 47 Å. The stacking defines the structure, so none was searched for. The atoms and the cell relaxed along the normal, keeping the threefold symmetry. The plane waves faded out smoothly about a cutoff of 510 eV, with Gaussian smearing of 0.1 eV, and energies are taken to zero width. It was relaxed on 16×16×1 (generalised) k-points, and its energy is on 33×33×3 (generalised). The DFT code's search for lower electronic states ran on each final structure, on the coarser mesh, and included magnetic ones. HSE06, PBEsol and LDA repeated it as single points on r²SCAN's structures, at 480, 480 and 480 eV. The structures were scaled by 1.002 for PBEsol and 0.994 for LDA, which brings the pure host to that functional's own volume. HSE06 took the coarser mesh, and its energies add r²SCAN's change from that to the finer one. There is no spin–orbit coupling, and no vibration or temperature. Neighbours are listed out to 2.30 Å, or to 1.22 times the nearest one's distance if that is more.", "known_errors": "Against measured intrinsic, I2 and single Shockley faults in 20 semiconductors, the median error was 10% (6 mJ/m²) in r²SCAN, 11% in HSE06, 18% in PBEsol and 29% in LDA. r²SCAN missed by a factor of 1.7 to 4.6 in ZnO, where it was low, and in GaN, InN, BeO, ZnS and ZnSe, where it was high. Other stackings' energies weren't checked. Cells half as long again moved 14 faults' energies by 1.2 mJ/m² (0.5%) on average, and at most by 9 (2.5%). The effect of strain or of carriers hasn't been checked against measurements.", "fault_energy_mJ_per_m2": {"r2SCAN": 105, "HSE06": 115, "PBEsol": 96.5, "LDA": 99.3}, "agreement": "The methods agree on the sign. They span 18.5, or 18% of their mean size.", "at_the_fault_r2SCAN": {"energy_for_each_cell_of_the_plane_meV": 54.9, "area_of_that_cell_ang2": 8.36, "on_the_coarser_mesh_mJ_per_m2": 105, "expansion_along_the_normal_ang": 0.035, "layers_by_cubic_or_hexagonal_stacking": "hhhhhhhhhchhhhhhhhh", "nearest_inequivalent_atoms": [{"element": "N", "height_ang": -4.04, "stacking": "hexagonal", "neighbours_ang": "3 Al at 1.889, 1 Al at 1.899", "bader_charge_e": -2.5}, {"element": "Al", "height_ang": -3.45, "stacking": "hexagonal", "neighbours_ang": "3 N at 1.889, 1 N at 1.899", "bader_charge_e": 2.5}, {"element": "N", "height_ang": -1.55, "stacking": "hexagonal", "neighbours_ang": "3 Al at 1.889, 1 Al at 1.899", "bader_charge_e": -2.49}, {"element": "Al", "height_ang": -0.96, "stacking": "cubic", "neighbours_ang": "3 N at 1.889, 1 N at 1.910", "bader_charge_e": 2.5}, {"element": "N", "height_ang": 0.95, "stacking": "cubic", "neighbours_ang": "3 Al at 1.893, 1 Al at 1.910", "bader_charge_e": -2.49}, {"element": "Al", "height_ang": 1.55, "stacking": "hexagonal", "neighbours_ang": "3 N at 1.893, 1 N at 1.898", "bader_charge_e": 2.5}, {"element": "N", "height_ang": 3.45, "stacking": "hexagonal", "neighbours_ang": "3 Al at 1.889, 1 Al at 1.898", "bader_charge_e": -2.5}, {"element": "Al", "height_ang": 4.04, "stacking": "hexagonal", "neighbours_ang": "3 N at 1.889, 1 N at 1.899", "bader_charge_e": 2.5}]}, "perfect_crystal_r2SCAN": {"space_group": "P6_3mc (186)", "unstrained_cell_to_which_the_indices_refer": {"a_ang": 3.107, "b_ang": 3.107, "c_ang": 4.979, "alpha": 90.0, "beta": 90.0, "gamma": 120.0}, "bulk_modulus_at_fixed_shape_and_sites_GPa": 211, "unstrained_gap_eV": 4.91, "atoms": [{"element": "N", "neighbours_ang": "3 Al at 1.888, 1 Al at 1.901", "bader_charge_e": -2.5}, {"element": "Al", "neighbours_ang": "3 N at 1.888, 1 N at 1.901", "bader_charge_e": 2.5}]}, "structure_r2SCAN": {"space_group": "R3m (160)", "cell_ang": [[3.107, 0.0, 0.0], [1.554, 2.691, 0.0], [-1.554, 0.897, 47.335]], "atoms_ang": ["Al 0.000 0.000 -0.017", "N 1.554 2.691 1.884", "Al 1.554 0.897 2.472", "N 1.554 0.897 4.374", "Al 1.554 2.691 4.962", "N 1.554 2.691 6.863", "Al 1.554 0.897 7.451", "N 1.554 0.897 9.352", "Al 1.554 2.691 9.941", "N 1.554 2.691 11.842", "Al 1.554 0.897 12.431", "N 1.554 0.897 14.331", "Al 1.554 2.691 14.921", "N 1.554 2.691 16.821", "Al 1.554 0.897 17.412", "N 1.554 0.897 19.311", "Al 1.554 2.691 19.903", "N 1.554 2.691 21.802", "Al 1.554 0.897 22.395", "N 1.554 0.897 24.305", "Al 0.000 1.794 24.911", "N 0.000 1.794 26.808", "Al 1.554 0.897 27.401", "N 1.554 0.897 29.299", "Al 0.000 1.794 29.891", "N 0.000 1.794 31.790", "Al 1.554 0.897 32.381", "N 1.554 0.897 34.281", "Al 0.000 1.794 34.871", "N 0.000 1.794 36.771", "Al 1.554 0.897 37.360", "N 1.554 0.897 39.261", "Al 0.000 1.794 39.850", "N 0.000 1.794 41.751", "Al 1.554 0.897 42.339", "N 1.554 0.897 44.240", "Al 0.000 1.794 44.829", "N 0.000 1.794 46.730"]}, "run_times": ["r²SCAN relaxation of the perfect crystal, in the DFT code (4 atoms): 10 s on 8 vCPUs (AMD EPYC).", "r²SCAN relaxation of a fault, with single points of it and of the perfect crystal, in the DFT code, in which at least one calculation stopped for want of memory (38 atoms): 1,496 s on 16 vCPUs (Intel Xeon).", "HSE06 single points on r²SCAN's structures, in the DFT code (38 atoms): 957 s on 16 vCPUs (AMD EPYC).", "PBEsol search for the perfect crystal's volume, in the DFT code (4 atoms): 4 s on 8 vCPUs (AMD EPYC).", "PBEsol single points on r²SCAN's structures, in the DFT code (38 atoms): 235 s on 16 vCPUs (AMD EPYC).", "LDA search for the perfect crystal's volume, in the DFT code (4 atoms): 4 s on 8 vCPUs (AMD EPYC).", "LDA single points on r²SCAN's structures, in the DFT code (38 atoms): 243 s on 32 vCPUs (AMD EPYC)."]}